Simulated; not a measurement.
{"title": "Diffusion of Pt through NbAl₃, by Al vacancies", "series": ["Guests in NbAl₃, on the Al site", "Pt in intermetallic compounds, on a host atom's site"], "method": "Plane-wave PAW DFT in our DFT code, in a neutral periodic cell of the ideal crystal, of fixed size, at 0 K, with no zero-point energy or spin–orbit coupling. The learned potential PET-OMat-S 1.0 proposed starting structures, and gives none of the values. r²SCAN relaxed them with quicker settings: a 2×2×2 k-mesh, a smearing of 0.2 eV, coarser grids, larger cores for a host's late metals, and plane waves that fade out around 390 eV. r²SCAN's energies are single points at those structures, on a 6×6×5 mesh (interpolated from a coarser one) with that cutoff at 570 eV and a search for lower electronic and magnetic states, and are extrapolated from a smearing of 0.1 eV to none. PBEsol, RPBE and optB86b-vdW gave single points on the coarse mesh, with spin only where r²SCAN has moments and with those structures stretched to each one's own lattice, and take r²SCAN's correction for the mesh.", "search": "The potential found 24 forms and tried 97 paths between them. r²SCAN then made 29 relaxations, screened the saddles that could matter by single points, and made 19 climbing-image elastic bands, from bent starts. No saddle's vibrations were calculated. The search allows one vacancy, within 5.2 Å of the guest, and at most one host atom on a wrong site, so it leaves out clusters of vacancies. This is diffusion through the perfect lattice, while in a real film grain boundaries are often much faster.", "definitions": "The migration barrier is the highest saddle of the lowest path found on which the guest can travel without end, over the defect's lowest form. The pair has to travel as a whole, so the vacancy must also get round the guest, or leave it and come back. A binding energy is positive where the two attract. The activation energies are the highest saddle over the lone guest on its site, with and without the cost of making the vacancy, and hold at low temperature while few guests are paired. But where a vacancy costs less than the binding energy, most guests on these sites are paired in equilibrium, so the one with equilibrium vacancies counts from the pair, and equals the migration barrier. Clusters aren't allowed for. A guest that prefers another sort of site has to pay that difference too. A removed host atom goes to a reservoir at either of two limits. Each is where the host meets that pure element (body-centred cubic Nb; face-centred cubic Al) or, if that comes first, where the other element's vacancies cost nothing. Each method has its own limits, which are named as in r²SCAN. These are outer bounds, which ignore antisites, the host's other compounds and any that the guest would form. A relaxation volume is by how much the defect would swell the crystal at a fixed shape (which the bulk modulus also assumes), and directions are on the conventional cell's three axes.", "known_errors": "Against measurements, the main method's activation energies with equilibrium vacancies, taken at a pure element's chemical potential or midway between the two and not at these records' narrower limits, were 51% off on average (2.25 eV, and at worst 101% too high, for Mo in MoSi₂) for 10 cases in TiC, ZrC, NbC, NiAl, MoSi₂, TiSi₂, CoSi₂ and TiN, and 9 were too high. That misses our mark for the values. The other functionals erred alike. The cell's size and the search's limits explain a part. The rest, which wasn't tested, is probably that real samples are off stoichiometry, and diffuse by clusters of defects or along boundaries. So diffusion in a real film may be many decades faster. The barrier wasn't checked apart from the other terms. In tests, a final mesh 1.6 times as dense moved 9 barriers by 0.01 eV on average (0.4% of their size, and 0.03 eV at most), and 21 vacancies' formation energies by 0.03 eV on average (1.4% of their size, and 0.13 eV at most). Cells of twice the size moved 14 barriers by 0.09 eV on average (3.0% of their size, and 0.39 eV at most), and 12 vacancies' formation energies by 0.07 eV on average (2.3% of their size, and 0.29 eV at most). VASP in our DFT code's place moved 7 barriers by 0.01 eV on average (0.3% of their size, and 0.02 eV at most), and 4 vacancies' formation energies by 0.01 eV on average (0.3% of their size, and 0.02 eV at most). The search can miss a lower path or form. Of 53 routes that a test searched again, twice as hard and with other potentials, 4 ended with a saddle or a resting form over 0.1 eV lower, and 2 with one that much higher, by up to 23% of the barrier. Binding energies are less sure in proportion. The denser mesh moved 7 of them by 0.03 eV on average (9% of their size, and 0.06 eV at most), and the larger cells moved 10 by 0.04 eV (10%, and 0.14 eV at most).", "host": {"name": "NbAl₃", "structure": "TiAl₃ type", "space_group": "I4/mmm (139)", "r²SCAN lattice constants, Å": [3.835, 3.835, 8.579], "r²SCAN bulk modulus, GPa": 136, "supercell": "108 sites, at least 11.5 Å from their images", "formation energy, eV per atom": {"r²SCAN": -0.48, "PBEsol": -0.42, "RPBE": -0.42, "optB86b-vdW": -0.42}, "r²SCAN mean Bader charges, e": {"Nb": -0.59, "Al": 0.2}, "r²SCAN chemical potentials, in eV from the pure elements'": {"Nb-rich": {"Nb": 0.0, "Al": -0.64}, "Al-rich": {"Nb": -1.93, "Al": 0.0}}}, "values": {"migration barrier, eV": {"r²SCAN": 2.16, "PBEsol": 2.17, "RPBE": 2.0, "optB86b-vdW": 2.05}, "vacancy's formation energy, eV": {"against pure Al": {"r²SCAN": 2.42, "PBEsol": 2.29, "RPBE": 2.06, "optB86b-vdW": 2.18}, "Nb-rich": {"r²SCAN": 1.78, "PBEsol": 1.73, "RPBE": 1.5, "optB86b-vdW": 1.62}, "Al-rich": {"r²SCAN": 2.42, "PBEsol": 2.29, "RPBE": 2.06, "optB86b-vdW": 2.18}}, "activation energy with equilibrium vacancies, eV": {"Nb-rich": {"r²SCAN": 4.15, "PBEsol": 4.11, "RPBE": 3.72, "optB86b-vdW": 3.89}, "Al-rich": {"r²SCAN": 4.79, "PBEsol": 4.68, "RPBE": 4.28, "optB86b-vdW": 4.45}}, "binding energy of the lowest pair, eV": {"r²SCAN": -0.21, "PBEsol": -0.21, "RPBE": -0.22, "optB86b-vdW": -0.22}, "activation energy at a fixed concentration of vacancies, eV": {"r²SCAN": 2.36, "PBEsol": 2.39, "RPBE": 2.22, "optB86b-vdW": 2.27}, "the path's highest hop that moves the guest": {"in which": "the guest moves 2.21 Å", "its top over the lowest pair, eV": {"r²SCAN": 2.16, "PBEsol": 2.17, "RPBE": 2.0, "optB86b-vdW": 2.05}}, "directions": "That barrier is for travel in all three dimensions.", "agreement": "r²SCAN, PBEsol, RPBE and optB86b-vdW put the migration barrier from 2.00 to 2.17 eV, a spread of 8% of r²SCAN's value."}, "rates": {"about": "Each is log₁₀ of a rate in s⁻¹, as ν exp(−E/kT) with that functional's energy. ν is 3.2 THz, the frequency in a sine-shaped well of the limiting hop's r²SCAN height, length and mass. That leaves out the entropy and the number of equivalent hops, which can add two or more decades, and an error of 0.1 eV is 0.75 decades at 400 °C.", "one pair's passages over the highest saddle": {"100 °C": {"r²SCAN": -16.6, "PBEsol": -16.8, "RPBE": -14.5, "optB86b-vdW": -15.2}, "400 °C": {"r²SCAN": -3.6, "PBEsol": -3.8, "RPBE": -2.5, "optB86b-vdW": -2.9}, "800 °C": {"r²SCAN": 2.4, "PBEsol": 2.3, "RPBE": 3.1, "optB86b-vdW": 2.9}}}, "the lowest form, in r²SCAN": {"form": "The guest is on a site of Al, 0.01 Å from its centre. Empty site: Al (4.8 Å from the guest).", "guest's nearest atoms' distances, Å": {"Al": [2.64, 2.64, 2.65, 2.67, 2.72, 2.74, 2.76, 2.76], "Nb": [2.94, 2.94, 2.95, 2.96]}, "guest's Bader charge, e": -3.1, "guest's Bader volume, Å³": 27.7, "guest's moment, μB": 0.0, "relaxation volume, Å³": -1.1, "atoms around the guest (x y z from it, Å)": "Al 1.87 1.86 0.01; Al -1.87 1.86 0.01; Al 1.87 -1.88 0.01; Al -1.88 -1.89 0.05; Al 0.00 -1.86 -1.99; Al 0.00 1.85 -2.02; Al 1.85 0.00 2.04; Al -1.86 -0.03 2.04; Nb 0.02 -1.95 2.19; Nb -1.98 -0.01 -2.18; Nb 1.98 -0.01 -2.19; Nb -0.01 1.97 2.20"}, "the highest saddle, in r²SCAN": {"on a hop in which": "the guest moves 2.21 Å", "guest's nearest atoms' distances, Å": {"Al": [2.42, 2.42, 2.79, 3.11], "Nb": [2.67, 2.67, 3.03]}, "guest's moment, μB": 0.14, "relaxation volume, Å³": 1.8, "atoms around the guest (x y z from it, Å)": "Al -0.94 2.09 -0.77; Al -0.94 -2.09 -0.77; Nb 1.03 2.01 1.42; Nb 1.03 -2.02 1.42; Al -2.70 0.00 -0.69; Nb -0.92 0.00 -2.89; Al 2.82 0.00 1.32; Al 2.87 1.88 -0.74"}, "path": {"about": "Energies here are r²SCAN's with the quicker settings, over form A, which is the lowest with the final ones. These hops can be repeated without end, and each round advances the guest by 1.92 Å along [1 0 0] on average.", "forms": {"A": {"energy, eV": 0.0, "form": "The guest is on a site of Al, 0.01 Å from its centre. Empty site: Al (4.8 Å from the guest)."}, "B": {"energy, eV": 0.41, "form": "The guest is on a site of Al, 0.08 Å from its centre. Empty site: Al (3.8 Å from the guest)."}, "C": {"energy, eV": 0.58, "form": "The guest is on a site of Al, 0.04 Å from its centre. Empty site: Al (2.8 Å from the guest)."}, "D": {"energy, eV": 0.11, "form": "The guest is on a site of Al, 0.05 Å from its centre. Empty site: Al (2.9 Å from the guest)."}, "E": {"energy, eV": 1.22, "form": "The guest lies off the sites, 0.84 Å from the nearest. Empty sites: Al (0.8 Å from the guest), Al (2.2 Å from the guest)."}, "F": {"energy, eV": 1.25, "form": "The guest is on a site of Al, 0.11 Å from its centre. Empty site: Al (2.9 Å from the guest)."}}, "hops": [{"from": "A", "to": "B", "in which": "an atom of Al moves 2.73 Å", "top, eV": 1.3}, {"from": "B", "to": "C", "in which": "an atom of Al moves 2.58 Å", "top, eV": 1.21}, {"from": "C", "to": "D", "in which": "an atom of Al moves 2.43 Å", "top, eV": 1.05}, {"from": "D", "to": "E", "in which": "the guest moves 2.21 Å", "top, eV": 2.1}, {"from": "E", "to": "F", "in which": "the guest moves 0.89 Å", "top, eV": 1.38}, {"from": "F", "to": "F", "in which": "an atom of Al moves 2.31 Å", "top, eV": 1.63}, {"from": "F", "to": "E", "in which": "the guest moves 0.89 Å", "top, eV": 1.38}, {"from": "E", "to": "D", "in which": "the guest moves 2.21 Å", "top, eV": 2.1}, {"from": "D", "to": "C", "in which": "an atom of Al moves 2.43 Å", "top, eV": 1.05}, {"from": "C", "to": "B", "in which": "an atom of Al moves 2.58 Å", "top, eV": 1.21}, {"from": "B", "to": "A", "in which": "an atom of Al moves 2.73 Å", "top, eV": 1.3}]}, "run_times": ["r²SCAN relaxation of the perfect supercell, in our DFT code (108 atoms): 38 s on 16 vCPUs (AMD EPYC).", "r²SCAN single points at the full cutoff, on the fine mesh with a search for lower electronic states, and on the coarse mesh, in our DFT code, 7 runs (107 to 108 atoms): 33 to 57 s each on one H100.", "single points in PBEsol, RPBE, optB86b-vdW, in our DFT code, 4 runs (107 to 108 atoms): 9 to 41 s each on one H100.", "relaxations of a reference crystal or molecule in each functional, in our DFT code, 8 runs (1 to 4 atoms): 6 to 172 s each on 8 vCPUs (AMD EPYC, Intel Xeon 6975P-C, Intel Xeon Platinum 8259CL).", "a search for forms and paths with the learned potential PET-OMat-S 1.0, which only proposes structures (107 atoms): 434 s on 8 vCPUs (Intel Xeon).", "a stretch of the search for the lowest path, which is many r²SCAN relaxations and elastic bands, in our DFT code (107 atoms): 316 s on one H100.", "a search for single sites' forms with the learned potential PET-OMat-S 1.0, which only proposes structures, 2 runs (107 to 108 atoms): 66 to 276 s each on 4 vCPUs (AMD EPYC).", "r²SCAN relaxations of one site, in our DFT code, 2 runs (107 to 108 atoms): 126 to 128 s each on 8 vCPUs (AMD EPYC, Intel Xeon 6975P-C)."]}